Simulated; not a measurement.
{"material": "ScGa on ZnO(000-1)", "family": "contacts to zinc oxide and gallium oxide", "design": {"semiconductor": "ZnO", "face": "(000-1)", "contact": "ScGa"}, "name": "ScGa on ZnO(000-1)", "semiconductor": "ZnO", "semiconductor_face": "(000-1)", "contact": "ScGa", "contact_structure": "relaxed from COD 2310243", "contact_space_group": "Cmcm", "spin": "none, so any magnetic order is left out", "terminating_element": null, "segregated_element": null, "method": "Periodic cells of alternating semiconductor and contact, each with two interfaces and its own orientation of the contact, which takes the strain. The learned potential PET-MAD chose each cell's endings and arrangement. Our DFT code then relaxed all but the semiconductor's middle in r²SCAN (PAW, 480 eV). A barrier joins r²SCAN's Fermi level to the bulk's HSE06 band edges through the electrostatic potential in that middle, with spin–orbit coupling in the valence edge. It is the named face's, and the interface energy is the mean of that face's and the opposite one's. The interface energy is against the bulk semiconductor and the strained contact, whose strain energy is the learned potential's, at the chemical potentials given, which are in the middle of any range that is left free, and against the pure element for any added atoms. That with no reservoir has each cell at the potentials that favour it least, of those that the two crystals allow. A relaxation has settled once its forces are under 0.12 eV/Å and the next step promises under 0.03 eV, or once they are under 0.35 eV/Å and two steps have gained under 0.03 eV.", "check_against_measurements": {"summary": "This method failed its comparison with measurements on such contacts. Against published electron barriers of 28 contacts on ZnO and β-Ga₂O₃, it was 0.57 eV off (root mean square), and 0.28 eV too low on average. The difference between two contacts was 0.75 eV off, which is worse than the 0.25 eV of predicting none, as it makes barriers vary with the metal far more than measured ones do. Compounds and interface energies are unchecked. That comparison came before the search was made to favour stoichiometric faces, and a rerun of most of its cases was still worse than predicting none. The calculated gaps of ZnO and β-Ga₂O₃ are only 2.50 and 4.19 eV, against a measured 3.35 (as quoted in Allen's thesis, University of Canterbury, 2008) and 4.88 (as quoted by Mock et al., Physical Review B 96, 245205, 2017), so hole barriers are probably too low. So these values are this method's, and aren't known to be a real contact's.", "properties": {}}, "notes": ["on this polar face the barrier is rough, as the potential's slope in the semiconductor's middle is followed in a straight line to the face", "every interface is clean and at 0 K; the search lets the outer 3 to 4 Å of each crystal mix, which for a reactive metal can take up most or all of the contact, as that may be only 11 Å thick", "the search is short and can miss the lowest arrangement, and the barriers have no image lowering or band bending", "the k-mesh is shifted to leave out the zone's centre, so states at a band's very edge aren't sampled; a negative barrier means that the Fermi level lies in the band, and its size is rough", "VASP supplied the band edges' small steps from the k-mesh to the true extrema, and the spin–orbit shift", "in choosing the cells, any more or less O than a stoichiometric face has was priced at whichever end of the semiconductor's range of chemical potentials favours it least", "the search could add or remove outer atoms, so the element that meets the contact needn't be the one that usually ends this face"], "caution": "Some of these results are doubtful; see the notes after them.", "electron_barrier_eV": 0.45, "hole_barrier_eV": 2.05, "hse06_band_gap_eV": 2.5, "interface_energy_J_per_m2": -6.22, "interface_energy_with_no_reservoir_J_per_m2": -3.21, "values_are": "means over the cells", "cells_without_a_result": 0, "barrier_standard_error_eV": 0.27, "barrier_standard_error_is": "from the 0.27 eV by which such a contact's cells usually scatter", "chemical_potentials_against_the_elements_eV": {"Zn": -1.64, "O": -1.64, "Sc": -0.7, "Ga": -0.7}, "cells": [{"contact_face": "(010)", "contact_strains_percent": [1.3, -4.5], "area_angstrom2": 45.4, "formula": "Ga12O46Sc20Zn39", "electron_barrier_eV": 0.45, "hole_barrier_eV": 2.05, "interface_energy_J_per_m2": -6.22, "rough_electron_barrier_at_the_opposite_face_eV": -0.68, "depth_of_the_deepest_atom_whose_bonding_differs_from_the_bulks_angstrom": 5.3, "k_mesh": [6, 4, 1], "largest_force_eV_per_angstrom": 0.05, "relaxation_settled": true, "thickest_mixed_layer_angstrom": 2.0, "contact_atoms": 32, "contact_atoms_over_3.6_angstrom_from_the_semiconductors": 12, "structure_from_the_learned_potential": {"lattice_angstrom": [[4.858, 2.805, 0.0], [-6.478, 5.61, 0.0], [-2.157, -1.83, 36.923]], "species": ["Ga", "Ga", "Ga", "Sc", "Sc", "Sc", "O", "O", "O", "O", "O", "Sc", "Sc", "Sc", "Sc", "Sc", "O", "O", "O", "O", "Zn", "Zn", "O", "Zn", "Zn", "Zn", "Zn", "Zn", "Zn", "Zn", "Zn", "O", "O", "O", "O", "O", "Zn", "Zn", "Zn", "Zn", "Zn", "O", "O", "O", "O", "O", "Zn", "Zn", "Zn", "Zn", "Zn", "O", "O", "O", "O", "O", "Zn", "Zn", "Zn", "Zn", "Zn", "O", "O", "O", "O", "O", "Zn", "Zn", "Zn", "Zn", "Zn", "O", "O", "O", "O", "O", "Zn", "Zn", "Zn", "Zn", "Zn", "O", "O", "O", "O", "O", "Zn", "Zn", "Zn", "Zn", "Sc", "Sc", "Sc", "O", "O", "O", "O", "O", "O", "Sc", "Sc", "Sc", "Ga", "Ga", "Ga", "Ga", "Ga", "Ga", "Sc", "Sc", "Sc", "Sc", "Sc", "Sc", "Ga", "Ga", "Ga"], "cartesian_positions_angstrom": [[-2.742, 7.104, -14.345], [-0.223, 2.437, -14.429], [0.9, 6.284, -14.401], [-1.394, 4.809, -13.806], [-5.213, 5.968, -13.105], [2.235, 3.831, -13.504], [-1.027, 4.93, -11.772], [4.641, 2.783, -11.592], [1.571, 2.362, -11.95], [-3.997, 5.198, -11.445], [2.573, 5.067, -11.74], [0.717, 5.923, -11.164], [-2.366, 6.448, -11.118], [-0.332, 2.952, -11.294], [1.144, 0.319, -9.987], [2.671, 3.462, -10.409], [0.819, 4.156, -9.966], [-0.745, 6.716, -9.742], [-0.476, 1.627, -9.687], [2.801, 1.559, -9.639], [-0.811, 5.854, -7.93], [3.44, 1.974, -7.77], [-2.77, 5.51, -7.506], [3.974, 4.717, -7.744], [-2.973, 3.557, -7.598], [1.018, 3.905, -7.863], [-3.213, 5.66, -5.505], [-1.569, 2.749, -5.465], [0.01, 5.615, -5.574], [-0.054, 0.025, -5.738], [1.566, 2.782, -5.682], [1.583, 0.923, -4.988], [-3.205, 3.747, -4.951], [-1.579, 6.595, -4.914], [3.181, 3.691, -4.89], [-0.003, 3.769, -4.885], [1.619, 0.935, -2.929], [-3.239, 3.74, -2.929], [-1.619, 6.545, -2.929], [3.239, 3.74, -2.929], [0.0, 3.74, -2.929], [-3.239, 5.61, -2.296], [-1.619, 2.805, -2.296], [0.0, 5.61, -2.296], [0.0, 0.0, -2.296], [1.619, 2.805, -2.296], [-3.239, 5.61, -0.316], [-1.619, 2.805, -0.316], [0.0, 5.61, -0.316], [0.0, 0.0, -0.316], [1.619, 2.805, -0.316], [1.619, 0.935, 0.316], [-3.239, 3.74, 0.316], [-1.619, 6.545, 0.316], [3.239, 3.74, 0.316], [0.0, 3.74, 0.316], [1.619, 0.935, 2.296], [-3.239, 3.74, 2.296], [-1.619, 6.545, 2.296], [3.239, 3.74, 2.296], [0.0, 3.74, 2.296], [-3.239, 5.61, 2.929], [-1.619, 2.805, 2.929], [0.0, 5.61, 2.929], [0.0, 0.0, 2.929], [1.619, 2.805, 2.929], [-3.227, 5.611, 4.898], [-1.623, 2.777, 4.898], [-0.001, 5.606, 4.895], [-0.013, -0.004, 4.907], [1.63, 2.802, 4.899], [1.623, 0.93, 5.517], [-3.234, 3.736, 5.533], [-1.609, 6.536, 5.546], [3.23, 3.734, 5.578], [-0.005, 3.731, 5.527], [-0.016, 3.71, 7.465], [-3.217, 3.751, 7.477], [-4.913, 6.491, 7.473], [-1.583, 6.606, 7.519], [3.27, 3.677, 7.571], [0.011, -0.004, 8.162], [0.024, 5.582, 8.13], [-3.225, 5.617, 8.109], [1.591, 2.777, 8.163], [-1.632, 2.794, 8.168], [-3.193, 6.035, 9.979], [1.158, 2.421, 10.016], [0.425, 5.494, 10.008], [-1.589, 2.781, 10.132], [-2.612, 6.683, 12.667], [0.112, 2.077, 12.67], [1.238, 5.758, 12.707], [4.424, 2.972, 13.21], [-0.693, 6.235, 13.35], [0.675, 3.91, 13.381], [-3.117, 4.828, 13.36], [1.994, 1.556, 13.377], [-1.75, 2.508, 13.485], [-5.048, 5.299, 14.321], [2.584, 3.417, 14.376], [-1.212, 4.4, 14.403], [-2.569, 6.795, 15.952], [0.128, 1.931, 15.975], [1.191, 5.78, 15.965], [-0.684, 6.262, 17.45], [-1.79, 2.462, 17.446], [2.028, 1.591, 17.514], [-3.089, 4.868, 18.013], [0.614, 3.875, 18.023], [4.456, 2.964, 18.145], [-0.699, 6.236, 20.308], [-1.752, 2.466, 20.324], [2.019, 1.548, 20.391], [-3.118, 4.8, 20.876], [0.625, 3.89, 20.922], [4.466, 2.946, 21.09]]}, "structure_relaxed_in_r2scan": {"lattice_angstrom": [[4.858, 2.805, 0.0], [-6.478, 5.61, 0.0], [-2.08, -1.782, 36.795]], "species": ["Ga", "Ga", "Ga", "Sc", "Sc", "Sc", "O", "O", "O", "O", "O", "Sc", "Sc", "Sc", "Sc", "Sc", "O", "O", "O", "O", "Zn", "Zn", "O", "Zn", "Zn", "Zn", "Zn", "Zn", "Zn", "Zn", "Zn", "O", "O", "O", "O", "O", "Zn", "Zn", "Zn", "Zn", "Zn", "O", "O", "O", "O", "O", "Zn", "Zn", "Zn", "Zn", "Zn", "O", "O", "O", "O", "O", "Zn", "Zn", "Zn", "Zn", "Zn", "O", "O", "O", "O", "O", "Zn", "Zn", "Zn", "Zn", "Zn", "O", "O", "O", "O", "O", "Zn", "Zn", "Zn", "Zn", "Zn", "O", "O", "O", "O", "O", "Zn", "Zn", "Zn", "Zn", "Sc", "Sc", "Sc", "O", "O", "O", "O", "O", "O", "Sc", "Sc", "Sc", "Ga", "Ga", "Ga", "Ga", "Ga", "Ga", "Sc", "Sc", "Sc", "Sc", "Sc", "Sc", "Ga", "Ga", "Ga"], "cartesian_positions_angstrom": [[-2.807, 7.046, -14.306], [-0.258, 2.387, -14.354], [0.827, 6.199, -14.314], [-1.488, 4.746, -13.74], [-5.249, 5.912, -13.075], [2.223, 3.752, -13.412], [-1.086, 4.871, -11.755], [4.602, 2.749, -11.561], [1.554, 2.344, -11.911], [-4.049, 5.15, -11.409], [2.524, 5.006, -11.682], [0.665, 5.871, -11.159], [-2.427, 6.414, -11.118], [-0.379, 2.891, -11.281], [1.096, 0.255, -9.959], [2.61, 3.416, -10.343], [0.728, 4.092, -9.934], [-0.813, 6.657, -9.734], [-0.494, 1.576, -9.645], [2.755, 1.502, -9.612], [-0.833, 5.917, -7.888], [3.285, 1.968, -7.721], [-2.769, 5.544, -7.46], [3.924, 4.712, -7.745], [-2.974, 3.595, -7.629], [1.017, 3.954, -7.875], [-3.194, 5.662, -5.477], [-1.526, 2.768, -5.491], [0.025, 5.617, -5.551], [-0.039, 0.04, -5.756], [1.596, 2.799, -5.671], [1.597, 0.93, -4.977], [-3.179, 3.736, -4.948], [-1.559, 6.61, -4.904], [3.202, 3.712, -4.882], [0.036, 3.775, -4.873], [1.619, 0.935, -2.929], [-3.239, 3.74, -2.929], [-1.619, 6.545, -2.929], [3.239, 3.74, -2.929], [0.0, 3.74, -2.929], [-3.239, 5.61, -2.296], [-1.619, 2.805, -2.296], [0.0, 5.61, -2.296], [0.0, 0.0, -2.296], [1.619, 2.805, -2.296], [-3.239, 5.61, -0.316], [-1.619, 2.805, -0.316], [0.0, 5.61, -0.316], [0.0, 0.0, -0.316], [1.619, 2.805, -0.316], [1.619, 0.935, 0.316], [-3.239, 3.74, 0.316], [-1.619, 6.545, 0.316], [3.239, 3.74, 0.316], [0.0, 3.74, 0.316], [1.619, 0.935, 2.296], [-3.239, 3.74, 2.296], [-1.619, 6.545, 2.296], [3.239, 3.74, 2.296], [0.0, 3.74, 2.296], [-3.239, 5.61, 2.929], [-1.619, 2.805, 2.929], [0.0, 5.61, 2.929], [0.0, 0.0, 2.929], [1.619, 2.805, 2.929], [-3.23, 5.607, 4.908], [-1.626, 2.776, 4.908], [-0.007, 5.606, 4.905], [-0.018, 0.003, 4.928], [1.637, 2.803, 4.912], [1.625, 0.93, 5.508], [-3.239, 3.731, 5.525], [-1.615, 6.537, 5.531], [3.227, 3.741, 5.586], [-0.005, 3.727, 5.511], [-0.016, 3.7, 7.462], [-3.239, 3.723, 7.487], [-4.889, 6.491, 7.485], [-1.598, 6.599, 7.525], [3.263, 3.708, 7.622], [0.012, -0.0, 8.115], [0.006, 5.571, 8.11], [-3.227, 5.597, 8.102], [1.592, 2.773, 8.15], [-1.634, 2.818, 8.183], [-3.08, 5.817, 10.011], [1.177, 2.361, 9.998], [0.185, 5.354, 10.038], [-1.662, 3.198, 10.141], [-2.606, 6.669, 12.641], [0.144, 2.115, 12.606], [1.256, 5.794, 12.633], [4.44, 2.992, 13.151], [-0.677, 6.25, 13.351], [0.718, 3.935, 13.361], [-3.126, 4.845, 13.387], [2.007, 1.575, 13.374], [-1.73, 2.537, 13.439], [-5.07, 5.321, 14.288], [2.619, 3.439, 14.318], [-1.185, 4.409, 14.366], [-2.564, 6.832, 15.914], [0.151, 1.944, 15.936], [1.21, 5.78, 15.932], [-0.67, 6.265, 17.42], [-1.769, 2.476, 17.422], [2.035, 1.586, 17.517], [-3.066, 4.869, 17.977], [0.637, 3.892, 18.005], [4.466, 2.971, 18.118], [-0.678, 6.23, 20.234], [-1.73, 2.459, 20.254], [2.038, 1.528, 20.326], [-3.094, 4.776, 20.819], [0.641, 3.877, 20.891], [4.48, 2.95, 21.008]]}}], "notes_on_the_results": {"notes": ["in cell 1 one or more of the contact's atoms have at least four O neighbours, as in their oxide, which the mixed layer's thickness can miss; the barrier is that of this reacted interface", "in cell 1 the two interfaces together hold much more O than the semiconductor's formula gives, as the search could add and remove atoms; a real contact with less O to draw on could have another barrier", "in its cell the two crystals have mixed, so the interface isn't abrupt: the barrier there is that of the mixed layer found, and not of the contact's own crystal and face, and the interface energy includes the heat of that reaction, as far as this thin cell and short search let it go", "the search could add or remove atoms at the chemical potentials given, as if from a reservoir, and the interface energy includes what that gained; had the two crystals been their only source, with pure elements left over, the same cells would give −3.21 J/m², or less if those elements reacted in turn"]}, "run_times": ["structure search with the learned potential PET-MAD, 2 runs (117 to 163 atoms): 899 to 1,005 s each on 16 vCPUs (AMD EPYC).", "r²SCAN relaxation in our DFT code (117 atoms): 415 s on 16 vCPUs (Intel Xeon).", "r²SCAN single point in our DFT code (117 atoms): 410 s on 16 vCPUs (AMD EPYC)."]}